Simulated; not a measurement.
{"formula": "AgBS2", "space_group": "R3c", "property": "point defect", "of": {"defect": "N on S's site", "site": ["S", "18b", 0.131, 0.0229, 0.1217]}, "method": {"name": "r²SCAN supercell at one k-point, searched from several starting structures in PBEsol, corrected for its size, and set against HSE06's band edges", "program": "VASP 6.6.1, with our DFT code for the band edges and the permittivity, and pydefect 0.10.1 for the correction", "known_error": "Twenty-four acceptors' levels were 0.26 eV from measured ones on average, and mostly too deep; formation energies were 0.5 eV off for Schottky and Frenkel pairs, nearly all in halides, and a like calculation of neutral oxygen vacancies was 0.8 eV off."}, "notes": ["Charges from +1 to −1 were calculated, in a supercell of 48 atoms whose images lie 10.2 Å apart. There, at one mean-value k-point, away from Γ, VASP relaxed eleven defect structures with PBEsol, and then, with r²SCAN, the best at each charge that the defect held. A relaxation stops, often at its first step in the second functional, once it is predicted to gain under 4 meV more in the first or 8 meV in the second, and that gain is counted. One that runs out of steps may have up to 50 meV left. The size correction (after Kumagai and Oba) uses a static permittivity of 5.0 to 7.4 by axis. Of two sites it is on the one that is lowest at a charge of −1, by 1.73 eV in PBEsol. Its other charges were started only there, and on another site its levels may differ.", "Only the nearest neighbours are listed, so longer bonds may be left out.", "The remaining notes are on the crystal's structure and ground state.", "r²SCAN puts Cu's and Ag's filled d levels too high, so such a compound's gap is typically 0.6 to 1.1 eV too narrow, and can close."], "caution": "Some of these results are doubtful; see the notes after them.", "structure": {"cell": {"a": 15.517, "c": 7.322}, "sites": [["Ag", "18b", 0.0131, 0.4686, 0], ["B", "18b", 0.021, 0.1208, 0.6265], ["S", "18b", 0.0429, 0.2461, 0.6417], ["S", "18b", 0.131, 0.0229, 0.1217]], "relaxed_in": "r²SCAN", "starting_structure": "a guess, made by putting other elements into another crystal's structure, and relaxing or resizing it with learned potentials"}, "values": {"stable_charges": null, "transition_levels": null, "formation_energy_with_fermi_level_at_valence_band_top_eV": null, "formation_energy_with_fermi_level_in_mid_gap_eV": null}, "ground_state": {"method": "r²SCAN", "program": "our DFT code", "energy_above_hull_meV_per_atom": 0, "magnetic_order": "none"}, "notes_on_the_results": {"notes": ["The band edges are HSE06's, by our DFT code, 3.0 eV apart. Aligned by the mean electrostatic potential, HSE06's valence-band top lies 0.47 eV below r²SCAN's, and its conduction-band bottom 0.24 eV above r²SCAN's, whose gap is 2.33 eV with the supercell's settings. Unless it is said below, a deep level stays put while those edges move, so its depth changes by that edge's shift.", "The defect's levels aren't settled, since at a charge of +1 the whole cell rearranged. Started from the same rearrangement, the perfect supercell gains nothing that matters in PBEsol, so the rearrangement is the defect's own, and reaches too far for this cell.", "The study goes on without counting those runs of the defect, so none of the numbers below is settled. That leaves no calculated state at a charge of +1, though one there may be stable. It may lie far lower, so any formation energy below may be far too high, and any charge beyond those that were calculated is a guess. As the Fermi level rises through the gap, the defect's charge goes from 0 to −1. (0/−1) isn't settled: at a charge of 0, no state was found that holds its hole, but with a calculated band mass of 20 free-electron masses that would be bound too tightly for a hydrogen-like model. It isn't known whether the defect can turn positive.", "At a charge of −1, it has 2 B at 1.40 Å and 1 Ag at 2.15 Å, where S had 2 B at 1.81 Å, and lies 0.4 Å off the site, and one Ag atom has moved 1.9 Å towards the defect's site.", "Formation energy, not settled: 1.41 eV with the Fermi level in mid-gap (2.68 eV or less at the valence-band top and −0.10 eV at the conduction-band bottom), under the conditions of growth that favour the defect most, with chemical potentials, counted from the elements at 0 K, of −1.75 eV for N and −0.18 eV for S, in equilibrium with solid Ag₃BS₃ (structure by analogy), solid BN from the Materials Project and solid BS₂. Where the energy is below zero, the defect would form until it had moved the Fermi level.", "At a charge of +1 at least one starting structure didn't settle, or rearranged the whole cell, and is left out.", "These further numbers aren't settled. A state at a charge of +1 isn't counted, since the whole cell rearranged. If it is counted, then by r²SCAN's own states, at +1 and −1, the uncounted state at a charge of +1 misses being stable by 0.20 eV. A carrier in a wide orbital is counted from its band edge there, and moves with it from r²SCAN to HSE06. The energy of so spread a hole depends on the cell. At its one k-point, the perfect crystal's highest filled level lies 0.09 eV below the valence-band top. With a calculated band mass of 20 free-electron masses, a hydrogen-like model would bind the hole at a charge of 0 by roughly 6.5 eV, though it doesn't hold for so tight an orbit.", "The remaining notes are on the crystal's structure and ground state.", "Only estimates put some other structures of this formula higher, so one may still be lower. They rest partly on stored DFT results in our DFT code's r²SCAN+rVV10, shifted by a fit to the scale of our DFT code's r²SCAN, and partly on a structure that a learned potential relaxed, and DFT didn't."]}, "run_times": {"this_property": ["Our DFT code, r²SCAN single point (24 atoms, 28 k-points): 29 s on 4 vCPUs (Intel Xeon).", "Our DFT code, HSE06 single point with band energies (24 atoms, 28 k-points, bands at 2 k-points): 3.8 min on 16 vCPUs (AMD EPYC).", "Our DFT code, r²SCAN single point with band energies (24 atoms, 54 k-points, bands at 4 k-points): 52 s on 4 vCPUs (Intel Xeon).", "Our DFT code, r²SCAN DFPT Γ-point phonons, permittivity and Born charges with their ground state (24 atoms, 32 k-points, further k-points of its own for the field's response): 95 s on 16 vCPUs (AMD EPYC).", "pydefect, finite-size charge corrections, 10 runs: 2 s each on 4 vCPUs (Intel Xeon), summing to 20 s.", "Its runs, timed or not, include those on the perfect crystal, and any on an element, but not those behind its hull of competing phases."]}}